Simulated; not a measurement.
{"formula": "V2P2O7", "space_group": "C2/m", "property": "refractive index and optical absorption", "method": {"name": "r²SCAN+U by independent particles, moved to HSE06's gap, without excitons, local fields, phonons or spin–orbit coupling", "program": "dft", "known_error": "We have no test on magnets, and in our tests on 54 other crystals with direct gaps over 1.2 eV, it missed the refractive index measured below the gap by 3% on average."}, "notes": ["In a magnet one shift for all transitions is crude, and those within an ion's own shell, which colour many such crystals, are missing.", "The onsets share the error of HSE06's gap. In our tests on seven magnetic oxides of Ti or V, HSE06's gap was 0.9 to 2.2 eV wider than the measured one.", "The remaining notes are on the crystal's structure and ground state.", "In our tests on oxides, the gap in r²SCAN with a U missed measured ones by 0.5 eV on average, and was about as often too wide as too narrow.", "r²SCAN+U can choose the wrong magnetic order, or give one to a crystal that really has none."], "caution": "The crystal's structure or ground state is in some doubt; see the notes after the results.", "structure": {"cell": {"a": 6.56, "b": 8.458, "c": 4.532, "beta": 100.98}, "sites": [["V", "4g", 0, 0.3149, 0], ["P", "4i", 0.2193, 0, 0.4102], ["O", "2c", 0, 0, 0.5], ["O", "4i", 0.3698, 0, 0.711], ["O", "8j", 0.2316, 0.1503, 0.229]], "relaxed_in": "r²SCAN+U (U = 1 eV on V)", "starting_structure": "a calculated one from the Alexandria database"}, "values": {"refractive_index_at_long_wavelengths": 1.74, "electronic_permittivity": 3.02, "refractive_index_at_589_nm": 1.76, "refractive_index_at_589_nm_by_polarisation": {"at 32° from a": 1.74, "at 43° from c": 1.76, "along b": 1.77}, "birefringence_at_long_wavelengths": 0.026, "birefringence_at_589_nm": 0.028, "abbe_number": 56, "onset_of_direct_absorption_at_1_per_μm_eV": 4.6, "onset_above_band_gap_eV": 0.32, "onset_of_direct_absorption_at_10_per_μm_eV": 5.79, "direct_absorption_at_589_nm_per_μm": 0, "efficiency_of_an_ideal_solar_cell_0.5_μm_thick_by_direct_absorption_percent": 0.0}, "ground_state": {"method": "r²SCAN+U", "program": "dft", "energy_above_hull_meV_per_atom": 23, "magnetic_order": "antiferromagnetic"}, "notes_on_the_results": {"notes": ["Every transition is moved up by 0.97 eV, which makes the least direct gap 4.33 eV, as in HSE06. The band gap in HSE06 is 4.29 eV, and without phonons nothing is absorbed between the two.", "The transition across r²SCAN+U's least direct gap is forbidden or nearly so: its Kane energy 2|p|²/m is under 0.01 eV. No transition at that point up to 3.0 eV higher has a mean Kane energy of 1 eV.", "Some polarisation reaches 1 per μm at 4.56 eV, and at 4.72 eV all of them do, a spread of 0.16 eV. The first polarisation lies at 49° from c and the last at 18° from a, 70° apart.", "Up to 11 eV, the mean ε₂, smoothed by 0.1 eV, has peaks of 0.25 at 4.9 eV, 1.3 at 5.9 eV and 4.1 at 9.5 eV.", "The remaining notes are on the crystal's structure and ground state.", "Another structure of this formula, one from the Materials Project in space group P2_1/c, lies 7 meV per atom below the crystal."]}, "run_times": {"this_property": ["HSE06 single point with band energies (22 atoms, 30 k-points, bands at 8 k-points, spin-polarised): 45 s on 16 vCPUs (AMD EPYC).", "r²SCAN+U single point with independent-particle optics (22 atoms, 144 k-points, 72-point k-mesh for the optics, 156 bands, k·p interpolation between the k-points, spin-polarised): 50 s on 16 vCPUs (AMD EPYC).", "r²SCAN+U single point with independent-particle optics (22 atoms, 144 k-points, 1 k-point for the optics, 53 empty bands, spin-polarised): 24 s on 16 vCPUs (AMD EPYC).", "Together these used 32 vCPU-minutes."]}}